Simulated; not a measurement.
{"formula": "La5Mg2Sn", "space_group": "I4/mmm", "property": "orbital make-up of the electronic states", "method": {"name": "r²SCAN, with Löwdin's projections of the states", "program": "our DFT code", "known_error": "In our tests on 61 crystals, our DFT code and VASP agreed within 0.05 eV on a centre and 1 point on a share nine times in ten, but another choice of orbitals often changes a share by 10 to 60% of itself, and typically moves a centre by 0.1 eV, or by 0.3 for an early metal's d and 0.7 for a metal's p."}, "notes": ["Our DFT code projects the states on free atoms' orbitals, made orthogonal by Löwdin's method, and our own script averages over energy, so counts and shares are approximate.", "A shell's centre is the mean energy of the middle 80% of its filled states, over all its element's atoms, and its marks are the means around their 10% and 90% points. Its count includes its share of the bonds, so a formally empty shell has one too.", "Energies are from the Fermi level, and states are counted down to −12 eV, or −17 for La 5d, Sn 5s and Sn 5p. A shell may have gaps between its marks, so its centre is a mean and needn't be a level. Weight in a distant band can pull a mark far out, and the centre too.", "Densities of states are of both spins, and are converged to about 5%, except beside narrow peaks and in dips. Those at the Fermi level are averaged over about 0.1 eV, so beside a steep edge they take in its tail.", "The rest of the states lies in shells that aren't named, such as most elements' outer s, or in no orbital, as between the atoms. Most metals' empty p shells aren't projected on, so their neighbours' counts and shares take in part of that weight.", "The d shell of La is wide enough to take in part of the neighbours' states, so its weight in the filled states and at the Fermi level can be too high.", "The f shell of La is empty in the free atom, so its count is mixed in from other states, and its weight in the filled states and at the Fermi level depends much on the projection.", "These states are calculated without spin–orbit coupling, which would split Sn 5p.", "The remaining notes are on the crystal's structure and ground state.", "r²SCAN can give a metal moments that are too large, or that the real one lacks, and can choose the wrong order."], "structure": {"cell": {"a": 8.32, "c": 7.482}, "sites": [["La", "2a", 0, 0, 0], ["La", "8f", 0.25, 0.25, 0.25], ["Mg", "4c", 0, 0.5, 0], ["Sn", "2b", 0, 0, 0.5]], "relaxed_in": "r²SCAN", "starting_structure": "a calculated one from the Alexandria database"}, "values": {"filled_shells": {"La 5d": {"electrons_per_atom": 2.5, "centre_eV": -1.12, "lower_mark_eV": -3.0, "upper_mark_eV": -0.2}, "La 4f": {"electrons_per_atom": 0.1, "centre_eV": -0.72, "lower_mark_eV": -2.0, "upper_mark_eV": -0.1}, "Sn 5s": {"electrons_per_atom": 1.4, "centre_eV": -6.98, "lower_mark_eV": -7.2, "upper_mark_eV": -6.2}, "Sn 5p": {"electrons_per_atom": 3.0, "centre_eV": -1.68, "lower_mark_eV": -2.7, "upper_mark_eV": -0.6}}, "states_at_the_fermi_level_per_eV_per_atom": 1.02, "mean_states_per_eV_per_atom_in_ranges_from_the_fermi_level": {"−1.5 to 0 eV": 1.01, "−0.3 to 0 eV": 1.24, "0 to 0.3 eV": 1.03, "0 to 1.5 eV": 1.26}, "shares_at_the_fermi_level_percent": {"La 5d": 75, "La 4f": 7, "Sn 5p": 4, "the rest": 14}, "states_at_the_fermi_level_per_eV_per_atom_of_its_element": {"La 5d": 1.22, "La 4f": 0.12, "Sn 5s": 0.009, "Sn 5p": 0.33}}, "ground_state": {"method": "r²SCAN", "program": "our DFT code", "energy_above_hull_meV_per_atom": 90, "magnetic_order": "antiferromagnetic"}, "notes_on_the_results": {"notes": ["Within 1.5 eV of the Fermi level the density of states, per eV and atom and averaged over about 0.1 eV, is highest (1.86) at the upper end of that range. Within 1.5 eV of the Fermi level it is lowest (0.71) at −0.75 eV.", "The remaining notes are on the crystal's structure and ground state.", "Another structure of this formula, one built by analogy with a form of La₅Zn₂Sn, in space group I4/mcm, lies 17 meV per atom below the crystal."]}, "run_times": {"this_property": ["Our DFT code, r²SCAN single point with density of states (16 atoms, 5×5×5 k-mesh, 576-point k-mesh for the density of states, spin-polarised): 57 s on 16 vCPUs (AMD EPYC)."]}}